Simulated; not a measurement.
{"formula": "LiPb2InBr6", "space_group": "R3", "property": "spin–orbit splittings at the band edges", "method": {"name": "r²SCAN with spin–orbit coupling", "program": "dft", "known_error": "In our tests on 11 semiconductors with no atom heavier than tellurium, r²SCAN's split-off energies were typically 5% under the measured ones (in Carrier and Wei, arXiv:cond-mat/0403409), while its gaps are usually too narrow, and its spin splittings have had only one test against measurement (Sakano et al., arXiv:1205.3005)."}, "notes": ["The bands, and so the gap, were made self-consistent with spin–orbit coupling, with no atom moved.", "Coordinates of k are in the reciprocal axes of the conventional cell.", "The remaining notes are on the crystal's structure and ground state.", "Without spin–orbit coupling, the gap in r²SCAN+rVV10 of a halide of Tl or Pb is typically about 10% too narrow.", "With spin–orbit coupling a gap in r²SCAN+rVV10 is usually too narrow, so it needn't be nearer the real one than the gap without."], "caution": "Some of these results are doubtful; see the notes after them.", "values": {"r²SCAN_gap_without_the_coupling_eV": 2.54, "r²SCAN_gap_with_the_coupling_eV": 1.7, "valence_top_at": "near k = (0.06, 0.06, 1.5)", "conduction_bottom_at": "near k = (0, 0, 0.25)", "valence_spin_splitting_meV": 12, "valence_spin_splitting_coefficient_α_eV_Å": 0.06, "conduction_spin_splitting_meV": 160, "conduction_spin_splitting_coefficient_α_eV_Å": 1.1}, "structure": {"cell": {"a": 7.477, "c": 20.636}, "sites": [["Li", "3a", 0, 0, 0], ["Pb", "3a", 0, 0, 0.1912], ["Pb", "3a", 0, 0, 0.6763], ["In", "3a", 0, 0, 0.4855], ["Br", "9b", 0.0256, 0.3551, 0.5951], ["Br", "9b", 0.0553, 0.693, 0.7524]], "relaxed_in": "r²SCAN+rVV10", "starting_structure": "a calculated one from the Alexandria database"}, "ground_state": {"method": "r²SCAN+rVV10", "program": "dft", "energy_above_hull_meV_per_atom": 72, "magnetic_order": "none"}, "notes_on_the_results": {"notes": ["r²SCAN's gap with the coupling, 1.70 eV, is well under HSE06's, 2.92, which can make the spin splittings many times too large.", "Without the coupling, the conduction edge at Γ has three levels within 239 meV. With it, the second pair of levels there lies 904 meV higher than the first, and the third 1.48 eV higher. The closest fit to one threefold level has a split-off energy of 1.18 eV. That doesn't count as a value, since the fit misses one of the levels by 213 meV.", "Without the coupling, the valence edge isn't a threefold level that lies clear of the other bands, so it gets no split-off energy.", "Spins at the valence edge: the band's two branches lie 12 meV apart. The edge lies 0.105 Å⁻¹ from the zone-boundary point k = (0, 0, 1.5), where time reversal makes them meet, and 6.5 meV higher than the band there. Near that point they part by 2αk, with a linear coefficient α of 0.06 eV Å across [0 0 1] and next to nothing along it. The spins point towards the point or away from it, in a radial pattern. Their component along any one axis makes up at most 49% of their squared length, with each direction of k weighted by its splitting squared. Rashba's pattern makes up 9% of the spins' squared length, with the same weights.", "Spins at the conduction edge: the band's two branches lie 164 meV apart. The edge lies 0.076 Å⁻¹ from Γ, where time reversal makes them meet, and 47 meV lower than the band there. Near Γ they part by 2αk, with a linear coefficient α of 1.11 eV Å along [0 0 1] and 0.88 across it. The spins mix Rashba's pattern with a radial one. Their component along any one axis makes up at most 48% of their squared length, with each direction of k weighted by its splitting squared. But the spin–orbit field that splits the branches keeps less to one axis than the spins do, since they follow it more fully along some axes than along others. The field's share, which is the largest α² over the sum of α² along α's three principal axes, is 44%, and counts as the overall share. Rashba's pattern makes up 47% of the spins' squared length, with the same weights."]}, "run_times": {"this_property": ["r²SCAN single point, 2 runs (10 atoms): 6 s (3×3×3 k-mesh) and 13 s (5×5×5 k-mesh) on 4 vCPUs (Intel Xeon).", "r²SCAN single point with band energies, 2 runs (10 atoms, 3×3×3 k-mesh): 24 s (bands at 51 k-points) and 31 s (bands at 28 k-points) on 4 vCPUs (Intel Xeon).", "r²SCAN+SOC single point with band energies (10 atoms, 3×3×3 k-mesh, with a search for the band edges over many further k-points): 19 s on 16 vCPUs (Intel Xeon).", "Together these used 10 vCPU-minutes."]}}